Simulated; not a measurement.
{"what": "Modifying a surface, as before an etch: added H, on bare GaN(10-10)", "coverage": "6 H atoms in the cell, which is 6.1 per nm², or 1 for each (1×1) cell of the unreconstructed face", "series": "The coverage changes, through 2, 4, 6, 8, 12 and 18 in the cell.", "method": "Plane-wave PAW DFT in our DFT code, with a smooth cutoff centred on 570 eV, a Γ-centred 2×2 mesh, a dipole correction, and Gaussian smearing of 0.02 eV, extrapolated to zero. Slabs and gases were relaxed in r²SCAN+rVV10. RPBE, rev-vdW-DF2 and HSE06 are single points on the r²SCAN+rVV10 structures and lattice, and of those only rev-vdW-DF2 has dispersion. The cell keeps the untreated lattice, so a modified layer can be strained. Energies have no zero-point, thermal or spin–orbit terms, and none is a barrier. Each slab's energy had a search for lower electronic states, spin-polarised ones included (a lighter one in HSE06). Each gas is the lowest of a few shapes, in each functional's own lowest spin, which needn't be the measured ground state.", "starting_surface": "Ga₄₈N₄₈, over 98.6 Å². The slab was cut from the bulk crystal, with 4 bilayers and a bare, relaxed back. The lowest 2 are held.", "search": "Basin hopping with short anneals, on the learned potentials PET-MAD-XS and PET-MAD-S (1.6), which have no spin, tried 11,611 structures, with the added atoms on the surface, in its bonds and beneath it. The lowest structures on like materials and with other added elements were also tried here, first on a learned potential. The surface's own atoms could move, but none was added or lost. A structure didn't count if a molecule had come off (but for a hydride that hydrogen bonds hold), if two like added atoms had bonded, if one lay among the held atoms, or if it stood over 6 Å above the starting top. DFT calculated 16 of them and relaxed 5, with PET-MAD-S choosing the optimiser's steps. The lowest in this cell needn't be the real surface's form, nor one that it can reach.", "known_errors": "This surface's values haven't been checked against measurements. On elemental metals, r²SCAN+rVV10 overbound 14 measured adatoms by a mean 12% of their bonds (0.41 eV), and RPBE erred by 5%. Against nine measured enthalpies of reactions among main-group gases, the bare electronic energies were off by a mean 2% (0.16 eV) in r²SCAN+rVV10, 8% in RPBE, 5% in rev-vdW-DF2 and 2% in HSE06. Against four of tungsten's fluorides, which also lack spin–orbit coupling, r²SCAN+rVV10 overbound by a mean 7% (0.9 eV). Removal energies haven't been checked against measurements, and aren't etch rates. They can jump by several eV between coverages, with how well the hole heals. Of about 1,600 whose remaining atoms another calculation also reached, a fifth were over 10% lower with the rest in its lowest known form. RPBE's removal energies can be far below the others'. In one test each on Si, TiN and HfO₂, relaxing the slabs in RPBE at its own volume raised them by 1, 5 and 19% (up to 0.65 eV), which closed under a fifth of that difference. A second search, twice as hard and from another seed, ended over 0.05 eV a cell above or below the first in 3 of 78 plain overlayers, and in 33 of 76 rebuilt layers. Those 33 differed by a median 3% of the mean reaction energy (0.04 eV), and four by over 10%. On the same structures and one k-point, VASP differed from our DFT code by a mean 0.7% in both 173 reaction energies (0.01 eV) and 100 removal energies (0.03 eV).", "lowest_structure_in_r²SCAN+rVV10": "The added atoms lie on the surface, and break none of its back bonds.", "reaction_energies_eV (negative is downhill)": [{"reaction": "1/2 H₂(g) → H(surface)", "mean_from_the_starting_surface": {"r²SCAN+rVV10": -0.97, "RPBE": -0.79, "rev-vdW-DF2": -0.88, "HSE06": -0.97}, "methods_on_its_sign": "they agree", "mean_from_4_to_6_in_the_cell": {"r²SCAN+rVV10": -0.89, "RPBE": -0.7, "rev-vdW-DF2": -0.8, "HSE06": -0.88}}, {"reaction": "H(g) → H(surface)", "mean_from_the_starting_surface": {"r²SCAN+rVV10": -3.31, "RPBE": -3.08, "rev-vdW-DF2": -3.31, "HSE06": -3.23}, "methods_on_its_sign": "they agree"}], "taking_off_an_atom": {"about": "The energy to take one atom of the surface into the gas, alone or with ligands from within 5 Å. PET-MAD-S ranked up to 12 unlike atoms that have enough within that reach, mostly with only their own and the nearest others, and DFT relaxed what the easiest of those left behind. That had no further search, so each value is an upper bound on its reaction's energy in this cell. A lone atom was taken from a modified site. Bonds and moves are net changes, since a like atom can drop into the hole. Only these products were tried.", "from_this_surface": [{"leaves_as": "NH₃(g)", "its_unpaired_electrons_in_r²SCAN+rVV10": 0, "energy_eV": {"r²SCAN+rVV10": 3.98, "RPBE": 2.44, "rev-vdW-DF2": 3.18, "HSE06": 3.58}, "methods_on_the_sign": "they agree", "bonds_cut": {"Ga–N": 3, "Ga–H": 2, "N–H": 1}, "net_bonds_gained_by_the_rest": {"Ga–Ga": 1}, "its_ligands": "It had none of its 3 ligands, and took 3 from other atoms.", "atoms_tried": 10, "largest_move_of_the_rest_Å": 0.8}]}, "the_modified_layer": {"about": "All in r²SCAN+rVV10, as means over each group. For the surface's own atoms, two numbers are the values before and after the modification. Bonds are judged by distance. A back bond joins two of the starting surface's atoms, other than H and terminal groups, and counts as broken once it's 25% longer or another atom has gone into it. ICOHP (more negative for a stronger covalent bond, and not a bond energy) and the bond order ICOBI come from our DFT code's own, still provisional projection, and compare only between bonds of the same elements. Bader's charges are left out where their basins are in doubt. Löwdin's depend on the projection, and show only trends.", "added_atoms": [{"atoms": "3 H, bonded to 1 N", "height_over_those_Å": 0.96, "Bader_charge_e": 0.37, "Löwdin_charge_e": 0.32, "H–N": {"length_Å": 1.02, "ICOHP_eV": -8.71, "ICOBI": 0.87}}, {"atoms": "3 H, bonded to 1 Ga", "height_over_those_Å": 1.49, "Bader_charge_e": -0.4, "Löwdin_charge_e": -0.12, "H–Ga": {"length_Å": 1.553, "ICOHP_eV": -6.14, "ICOBI": 0.87}}], "lowest_and_highest_added_atom_over_the_starting_top_Å": [0.92, 1.64], "mean_distance_to_the_nearest_like_added_atom_Å": {"H": 2.57}, "the_surface's_atoms": [{"atoms": "3 Ga, bonded to 1 H of the added atoms", "rise_Å": 0.37, "Bader_charge_e": [1.55, 1.52], "change_of_Löwdin_charge_e": -0.21, "back_bonds_an_atom": {"before": 3.0, "kept": 3.0}, "kept_back_bonds": {"to": "N", "length_Å": [1.867, 1.966], "ICOHP_eV": [-6.69, -5.17], "ICOBI": [0.85, 0.647]}}, {"atoms": "3 N, bonded to 1 H of the added atoms", "rise_Å": -0.03, "Bader_charge_e": [-1.59, -1.49], "change_of_Löwdin_charge_e": 0.05, "back_bonds_an_atom": {"before": 3.0, "kept": 3.0}, "kept_back_bonds": {"to": "Ga", "length_Å": [1.858, 1.95], "ICOHP_eV": [-7.05, -5.51], "ICOBI": [0.867, 0.647]}}], "broken_back_bonds_in_the_cell": 0}, "levels_eV": {"about": "The edges are the highest filled and lowest empty levels on the mesh, from the vacuum over the top face. The whole slab's are often states of its untreated back, so the upper half's take only levels with a third or more of their weight above about the starting slab's middle, and can jump by 1 eV or more as a level crosses that share. They are a thin slab's, which may be surface states, and aren't the bulk's ionisation energy or electron affinity.", "edges": {"r²SCAN+rVV10": {"before": {"whole_slab": [-5.87, -3.91], "upper_half": [-5.87, -3.91]}, "after": {"whole_slab": [-5.83, -3.66], "upper_half": [-5.89, -2.86]}}, "HSE06": {"before": {"whole_slab": [-6.27, -3.46], "upper_half": [-6.27, -3.46]}, "after": {"whole_slab": [-6.31, -3.29], "upper_half": [-6.37, -2.49]}}}, "rise_of_the_vacuum_level_over_the_held_atoms'_potential": {"r²SCAN+rVV10": -0.08, "RPBE": -0.03, "rev-vdW-DF2": -0.14, "HSE06": 0.0}}, "other_structures": {"others_that_r²SCAN+rVV10_relaxed_to_within_0.01_to_0.2_eV_a_cell": 1, "some_with_other_sites_or_bonds (which needn't be the next lowest)": [{"r²SCAN+rVV10_energy_above_this_one_eV_a_cell": 0.72, "added_atoms": "4 H bonded to 1 N; 2 H bonded to 1 Ga. Broken bonds of the surface's own: 0."}, {"r²SCAN+rVV10_energy_above_this_one_eV_a_cell": 1.66, "added_atoms": "5 H bonded to 1 N; 1 H bonded to 1 Ga. Broken bonds of the surface's own: 3. New ones: 3."}]}, "structure": {"about": "Relaxed in r²SCAN+rVV10, in Cartesian Å, and without its 48 deepest atoms.", "cell": [[10.845, 0.0, 0.0], [-4.937, 9.095, 0.0], [0.0, 0.0, 29.0]], "added": ["H 0.68 8.72 12.77", "H 8.49 1.09 12.73", "H 5.98 5.60 12.72", "H 4.34 1.99 12.07", "H 4.65 8.07 12.06", "H 7.14 3.53 12.05"], "others": ["Ga 0.52 9.06 11.27", "Ga 5.75 6.05 11.25", "Ga 8.22 1.48 11.24", "N 1.70 0.19 11.13", "N -0.78 4.74 11.12", "N 4.50 1.70 11.10", "N 4.82 7.76 11.10", "N 7.29 3.21 11.10", "N 2.03 6.27 11.10", "Ga -2.37 7.70 10.86", "Ga 0.07 3.16 10.86", "Ga 2.89 4.70 10.83", "Ga 0.31 6.07 10.34", "Ga 0.03 0.02 10.27", "Ga 2.77 1.48 10.27", "Ga 3.07 7.60 10.26", "Ga -2.44 4.57 10.26", "N 7.11 0.22 10.25", "N 1.87 3.20 10.25", "N -0.59 7.79 10.25", "N 7.42 6.25 10.24", "N 4.68 4.75 10.24", "N 9.90 1.70 10.23", "Ga 5.58 3.03 10.22", "Ga 6.82 0.76 8.42", "N 3.11 0.97 8.40", "N 5.88 2.48 8.40", "N 6.20 8.54 8.40", "N 0.62 5.51 8.40", "N 3.43 7.04 8.40", "N 8.66 3.99 8.40", "Ga -0.89 8.35 8.38", "Ga 7.12 6.83 8.38", "Ga 9.58 2.27 8.38", "Ga 4.36 5.34 8.37", "Ga 1.54 3.81 8.34", "Ga 1.72 6.83 7.51", "Ga -1.08 5.32 7.50", "Ga 1.40 0.76 7.50", "Ga 4.18 2.28 7.49", "Ga 4.50 8.35 7.49", "Ga 6.98 3.79 7.49", "N -2.01 7.03 7.49", "N 3.26 4.00 7.48", "N 0.46 2.47 7.48", "N 0.80 8.54 7.48", "N 8.50 0.96 7.48", "N 6.05 5.50 7.47"]}, "beyond_DFT": {"method": "The RPA is exact exchange and the random-phase approximation's correlation on PBEsol's orbitals, in our DFT code, as single points without spin on the r²SCAN+rVV10 structures, and rSE adds renormalised single excitations. The slabs have one shifted k-point, or 2×2 where that needed a large correction, and 10 Å or more of vacuum, and the response a cutoff of 200 eV, with our DFT code's own corrections for the mesh and that cutoff. A 2×2 mesh moved three such energies by at most 2%, and six with large corrections by 1 to 22% (about 0.02 eV at most). 400 eV moved three on Si(100) by about 1%. These values haven't been checked against measurements.", "k_mesh": "1×1", "reaction": "1/2 H₂(g) → H(surface)", "mean_from_the_starting_surface_eV": {"RPA": -0.89, "RPA+rSE": -0.85}}, "run_times": ["r²SCAN+rVV10 relaxation of the starting surface in our DFT code, with other functionals' single points (96 atoms): 776 s on 16 vCPUs (AMD EPYC).", "r²SCAN+rVV10 relaxations of a gas in our DFT code, with other functionals' single points, 3 runs (1 to 4 atoms): 29 to 164 s each on 8 vCPUs (AMD EPYC).", "relaxations with the treatment undone, on the learned potential PET-MAD-S (1.6): 30 s on 16 vCPUs (Intel Xeon).", "HSE06 single points in our DFT code, from r²SCAN+rVV10's states, 2 runs (96 to 102 atoms): 29 to 52 s each on one H100.", "basin hopping on the learned potentials PET-MAD-XS and PET-MAD-S (1.6), 2 runs (102 atoms): 1,231 to 1,599 s each on 16 vCPUs (AMD EPYC, Intel Xeon).", "r²SCAN+rVV10 relaxations of a coverage's candidates in our DFT code, with other functionals' single points (102 atoms): 4,000 s on 16 vCPUs (Intel Xeon).", "relaxations with a learned potential, and not DFT, 4 runs (102 atoms): 1 to 2 s each on one shared H100.", "r²SCAN+rVV10 relaxations of the surfaces that products leave behind, in our DFT code, with other functionals' single points (98 atoms): 1,863 s on 16 vCPUs (Intel Xeon).", "the RPA on PBEsol's orbitals, in our DFT code, 3 runs (2 to 102 atoms): 11 to 38 s each on one H100."]}